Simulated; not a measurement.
{"formula": "Hf2TiAgN", "space_group": "P4/mmm", "property": "magnetic ordering temperature, exchange couplings and magnons", "method": {"name": "r²SCAN linear response, with a classical Monte Carlo", "program": "The DFT code and UppASD 6.0.2"}, "notes": ["The spins are turned slightly, with all the electrons free to relax, and the energy is mapped on E = −Σ J e·e over pairs of unit vectors, so a positive J favours parallel spins.", "The model leaves out anisotropy, which can hold a collinear order against a small gain.", "The Curie–Weiss temperature is much rougher than an ordering temperature, and can have the wrong sign where couplings compete.", "A coupling's neighbours are the number of such pairs that an atom of its first site has, on average.", "The values leave out spin–orbit coupling.", "The remaining notes are on the crystal's structure and ground state.", "r²SCAN can give a metal moments that are too large, or that the real one lacks, and can choose the wrong order."], "caution": "Some of these results are doubtful; see the notes after them.", "values": {"neel_temperature_K": null, "mean_field_temperature_K": null, "curie_weiss_temperature_K": 19, "model_keeps_the_order": false, "magnon_bandwidth_meV": null, "mean_spins_with_what_they_induce_μB": {"Ti": 0.83}, "chief_couplings": [{"pair": "Ti–Ti", "distance_Å": 4.11, "neighbours": 2, "spins": "parallel", "J_meV": 11.4}, {"pair": "Ti–Ti", "distance_Å": 4.43, "neighbours": 4, "spins": "half opposed", "J_meV": -4.5}, {"pair": "Ti–Ti", "distance_Å": 6.04, "neighbours": 4, "spins": "opposed", "J_meV": 2.1}, {"pair": "Ti–Ti", "distance_Å": 6.04, "neighbours": 4, "spins": "parallel", "J_meV": 0.8}, {"pair": "Ti–Ti", "distance_Å": 6.26, "neighbours": 4, "spins": "opposed", "J_meV": -1.3}, {"pair": "Ti–Ti", "distance_Å": 7.49, "neighbours": 8, "spins": "opposed", "J_meV": -0.48}, {"pair": "Ti–Ti", "distance_Å": 8.22, "neighbours": 2, "spins": "parallel", "J_meV": 1.3}, {"pair": "Ti–Ti", "distance_Å": 9.34, "neighbours": 4, "spins": "parallel", "J_meV": -0.8}, {"pair": "Ti–Ti", "distance_Å": 9.34, "neighbours": 4, "spins": "opposed", "J_meV": -0.2}]}, "structure": {"cell": {"a": 4.427, "c": 4.109}, "sites": [["Hf", "2e", 0, 0.5, 0.5], ["Ti", "1a", 0, 0, 0], ["Ag", "1c", 0.5, 0.5, 0], ["N", "1b", 0, 0, 0.5]], "relaxed_in": "r²SCAN", "starting_structure": "a calculated one from the Alexandria database"}, "ground_state": {"method": "r²SCAN", "program": "dft", "energy_above_hull_meV_per_atom": 75, "magnetic_order": "antiferromagnetic"}, "notes_on_the_results": {"notes": ["In this calculation it is a metal. The moment on Hf (0.11 μB) counts as induced, and not as a spin. Induced moments are by Hirshfeld's partitioning.", "All of one atom's couplings add up to: Ti +26.5 meV. In such a sum each counts as positive where it favours this order. The model fades them out between 12 and 24 Å, and each sum is of the faded ones, though the chief couplings are given whole. Pairs that the crystal's symmetry relates have different couplings in this order, which no Heisenberg model on a rigid lattice would give. The couplings are therefore averaged, and then add up to: Ti +33.6 meV. In the model, parallel spins lie 14 meV per spin above this order, with the structure held.", "Cooled in UppASD, the model ends in a spiral or canted state, 1.1 meV per spin below this order. That gain is 6.1% of the cooled state's energy. In that state the Ti–Ti pairs at 4.43 Å that are parallel in this order have a mean cosine of −0.50, and the Ti–Ti pairs at 6.04 Å that are parallel in this order have a mean cosine of −0.50. That is for the averaged couplings. With those that were calculated, a small turn lowers this order's energy markedly, so a canted state or another order may lie lower.", "In a classical Monte Carlo (UppASD) the cooled state orders at 75 K, against 138 K in mean field. Since that state isn't the collinear order that was calculated, neither of its temperatures is given as a value. Couplings from small turns may not hold so far from the calculated order, so they suggest only that turning some spins would lower it. Moments this small change their size as they turn, which the model leaves out, so the temperatures may be wrong by a factor of two or more.", "The response is on a k-mesh of 512 points, with a smearing of 0.1 eV.", "A metal's distant couplings converge slowly. In our test on 142 metals of up to 16 atoms, by the force theorem, a k-mesh 1.5 times as fine, with the couplings faded out by 36 Å, changed the mean-field temperature by a median 1%. It changed those stiffnesses and magnon speeds that we would give as values by a median 3%, and one in ten by over 14%, and it reversed the order's stability against small turns in 9 of the metals."]}, "run_times": {"this_property": ["r²SCAN single point (10 atoms, 100 k-points, spin-polarised, light settings): 15 s on 4 vCPUs (Intel Xeon).", "r²SCAN single point with exchange couplings (10 atoms, 512 k-points, spin-polarised): 10 min on 16 vCPUs (Intel Xeon).", "UppASD, classical Heisenberg Monte Carlo temperature scan with the model's ground state (2 spins and 706 couplings per cell, supercells of some thousands of spins): 5.7 min on 2 vCPUs (AMD EPYC).", "Together these used 2.9 vCPU-hours."]}}